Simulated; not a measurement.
{"formula": "Ca2AlTiO6", "space_group": "P2_1/c", "property": "plasma frequency and Fermi velocity", "method": {"name": "r²SCAN", "program": "The DFT code and BoltzTraP2 26.3.1", "known_error": "In our tests on 28 metals, its plasma frequencies missed the measured ones by 13% in the median and were mostly too high, most of all in the magnets Fe and FeSn, at 1.7 and 2.6 times the measured."}, "notes": ["BoltzTraP2 interpolated the bands from 709 irreducible k-points. The sums over the Fermi surface are at 300 K, without spin–orbit coupling. The plasma frequency is Drude's, unscreened. All electrons are taken to have one mean free path λ, which isn't calculated. Correlations that make electrons heavier are left out.", "These are the figures of the magnetic order that is given, and can change much with that order.", "The remaining notes are on the crystal's structure and ground state.", "r²SCAN can give a metal moments that are too large, or that the real one lacks, and can choose the wrong order."], "caution": "The crystal's structure or ground state is in some doubt; see the notes after the results.", "values": {"plasma_frequency_eV": 1.75, "rms_fermi_velocity_1e5_m_per_s": 1.77, "resistivity_times_mean_free_path_1e-16_ohm_m2": 30.7, "lowest_plasma_frequency_eV": 1.71, "highest_plasma_frequency_eV": 1.81, "resistivity_times_mean_free_path_along_best_axis_1e-16_ohm_m2": 27.6, "resistivity_times_mean_free_path_along_worst_axis_1e-16_ohm_m2": 33.3, "spin_polarisation_of_current_percent": -100}, "structure": {"cell": {"a": 5.326, "b": 5.352, "c": 9.234, "beta": 125.18}, "sites": [["Ca", "4e", 0.2453, 0.0243, 0.7496], ["Al", "2a", 0, 0, 0], ["Ti", "2d", 0.5, 0, 0.5], ["O", "4e", 0.1888, 0.225, 0.4723], ["O", "4e", 0.2481, 0.7176, 0.4725], ["O", "4e", 0.2996, 0.0092, 0.246]], "relaxed_in": "r²SCAN", "starting_structure": "a calculated one from the Alexandria database"}, "ground_state": {"method": "r²SCAN", "program": "dft", "energy_above_hull_meV_per_atom": 78, "magnetic_order": "ferromagnetic"}, "notes_on_the_results": {"notes": ["The plasma frequency is 1.81 eV along b, 1.73 at 10° from c and 1.71 at 10° from the normal to the bc plane, with a root mean square of 1.75.", "The resistivity times λ is 27.6 × 10⁻¹⁶ Ω m² along b, 31.9 at 7° from a and 33.3 at 7° from the normal to the ab plane, with a harmonic mean of 30.7.", "The mean plasma frequency is 0.02 eV for the majority spin and 1.75 eV for the minority spin, which add in squares. In these sums the two spins have 0.00 and 0.40 states per eV and atom. With one relaxation time, the current's spin polarisation is 100%, in favour of the minority spin.", "The remaining notes are on the crystal's structure and ground state.", "The crystal's carriers and moments are those of holes in its anions' p bands. A functional without exact exchange spreads such holes too far, and so can a hybrid on the same symmetric structure. A real crystal would probably trap them, on single anions or in bonds between two, and not be a magnetic metal."]}, "run_times": {"this_property": ["r²SCAN single point with band energies, 6 runs (20 atoms, 420 k-points, spin-polarised): from 50 s (bands at 275 k-points) to 1.9 min (bands at 320 k-points) on 16 vCPUs (Intel Xeon), summing to 7.4 min.", "BoltzTraP2, band interpolation and Boltzmann transport, 3 runs (20 atoms): from 5 s (18 bands, 104 irreducible k-points) to 7 s (18 bands, 709 irreducible k-points) on 4 vCPUs (AMD EPYC), summing to 18 s.", "Together these used 2.0 vCPU-hours."]}}